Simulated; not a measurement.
{"title": "an adsorbed Au atom taking Cl from the terrace, and leaving as AuCl, on Au(111) with 1 Cl on the cell's terrace", "sort": "a metal adatom's uptake of a ligand, and its desorption", "process": "chemical etching, by neutral molecules or atoms in a vacuum, with no ions, light or solvent", "equation": "*Au + *Cl → AuCl(g)", "notation": "A star marks an atom or group that is bound to the metal, and (g) one molecule in the gas. The adatom is written with every ligand that touches it, whether or not that also touches the terrace.", "surface": "Au(111), with one Au adatom as *Au, and 1 further Cl on the terrace in each cell (0.9 per nm²). A learned potential relaxed 204 arrangements, and DFT 3 of the lowest that have just those ligands on the adatom, a further Cl near it and a whole terrace. The lowest that kept those ligands and the terrace in DFT is used, and another form may be lower.", "series": [{"series": "A metal's adatom takes a ligand from the terrace and desorbs (the element that it takes: Cl; the atoms of that element that it already has: 0; its other ligands, which are O atoms: 0; the atoms of that element on the cell's terrace: 1)", "what_changes": "the metal and its face", "here": "Au on Au(111)"}, {"series": "A metal's adatom takes a ligand from the terrace and desorbs (the metal and its face: Au on Au(111); the atoms of that element that it already has: 0; its other ligands, which are O atoms: 0; the atoms of that element on the cell's terrace: 1)", "what_changes": "the element that it takes", "here": "Cl"}, {"series": "A metal's adatom takes a ligand from the terrace and desorbs (the metal and its face: Au on Au(111); the element that it takes: Cl; its other ligands, which are O atoms: 0; the atoms of that element on the cell's terrace: 1)", "what_changes": "the atoms of that element that it already has", "here": 0}], "method": {"slab": "The slab was cut from the bulk crystal, with 4 atomic layers. The lowest 2 are held at the bulk's places. For this record DFT relaxed all but the 32 held atoms of the slab's 66 (Au₆₅Cl), in a periodic cell of 11.60 by 11.60 Å at 120° (1.16 nm²) that is 25 Å high.", "dft": "Plane-wave PAW DFT, with a cutoff of 510 eV (around which the plane waves fade out), a 4×4 mesh of k-points shifted from Γ by 0.5 and 0.5 of a step, Gaussian smearing of 0.2 eV and a dipole correction. Each gas is one molecule in a box, at the same cutoff. Structures were converged on r²SCAN+rVV10's own forces, to 0.03 eV/Å unless a doubt says otherwise, by our optimiser, in which a learned potential only chooses the next point. Each energy is then a single point with a search for lower electronic states, magnetic ones included. The values in rev-vdW-DF2 and RPBE are such single points on r²SCAN+rVV10's structures, and not those methods' own minima or saddles. RPBE has no dispersion term, so can put a state that dispersion binds, as it does a large adsorbed molecule, far too high.", "search": "Paths were searched with the potential PET-MAD (PET-MAD-S 1.6, learned from r²SCAN without spin), with D3(BJ) added. From 2 choices of reacting atoms it relaxed 97 poses with the bonds half made, tried to climb from 8 of them to saddles, and drove the bonds from 10 other starts, and found 18 paths, repeats included. The choices were of these sorts: with Cl pulled along the terrace; with Cl pulled off the terrace. 5 of the lowest paths were then tried in DFT. Each saddle has a negative curvature in DFT, and was followed down on both sides. A lower path, or another reaction altogether, may exist. Beside those counts, a second search from 26 new starts, with another learned potential, offered DFT two further paths. DFT's choice at that stage came from it. The path from those searches leaves out a move of over 1 Å on the terrace. So a learned potential tried 220 hops, turns and uptakes, in search of a whole route, with any minima that the terrace's symmetry or an exchange of like atoms relates taken as one. DFT sized 3 routes, by a few steps of relaxation at new minima, and across the proposed modes of new saddles. The record gives the best that DFT then followed, with each saddle converged and followed down on both sides, and from intermediate 4 on it's the earlier path. Not every saddle's vibrations were calculated, and at those without, only a few directions were tested for a second negative curvature.", "zero_point_terms": "They are harmonic, from the vibrations of 8 atoms at and around the reacting bonds, with all the others held.", "warnings": "The optimiser's points go through the program's interface for dynamics, which can warn of a trajectory's energy whenever the search jumps to an unrelated structure. A real change of electronic state at a given structure shows against its single point, and is then listed as a doubt."}, "known_errors": ["This sort of step hasn't been checked against measurements. In a related check of 14 measured bonds of H, O, Cl and I atoms to metals, r²SCAN+rVV10 overbound by a mean 12% (28% in the four with a halogen), where RPBE erred by 5%.", "In 25 such steps whose site and path were searched again, from other seeds and harder, the barrier moved by a mean 0.09 eV (16%). It fell by 0.1 to 0.2 eV in four, and rose by 0.1 to 0.5 eV in six. ", "Energies are electronic ones, extrapolated to no smearing, with no zero-point, thermal or entropy terms and no spin–orbit coupling. They hold for this slab and coverage, and the slab's size wasn't varied for this case.", "The adatom stands for one that a step edge, an ion or earlier etching has supplied, and the cost of making it isn't included. Real metals often etch through a thicker reacted layer, or as dimers and trimers, which weren't calculated."], "doubts": ["The slab lacks the real face's herringbone reconstruction.", "Some of these results are doubtful; see the notes after them."], "reacting_bonds": {"mechanism_searched": "The adatom binds one more Cl, which may also stay bound to the terrace. The path ends at the adsorbed AuCl, if that has a minimum, and the desorption is then given only as an energy.", "bonds_to_form": ["Au65–Cl66"], "bonds_free_to_break_or_stay": ["Au49–Cl66", "Au52–Cl66"]}, "outcome": "4 saddles were found on the path. The step's largest rise is from the path's end to the products apart. The barrier's saddle is that of the approach across the terrace, with the new bond's atoms still 5.9 Å apart. The new bond forms over another saddle than the barrier's, which r²SCAN+rVV10 puts at +0.04 eV from the surface before the step. At the path's end the new ligand is on 1 terrace atom.", "values": [{"quantity": "barrier", "definition": "The energy of saddle 2 less that of the surface before the step. It's the path's largest rise from a minimum to a later saddle. Each method takes its own largest such value, among the sound states that it calculated, so in RPBE it's from the surface before the step to saddle 4.", "eV": {"r²SCAN+rVV10": 0.09, "rev-vdW-DF2": 0.05, "RPBE": 0.01}, "agreement": "The slab's 2 methods with dispersion span 0.04 eV.", "zero_point_term_to_add_eV": {"r²SCAN+rVV10": -0.01}}, {"quantity": "reverse barrier", "definition": "The energy of saddle 2 less that of the path's end. It's the largest such rise on the way back from the path's end, from a minimum that has the new bond, and before any clearly lower one that lacks it. Each method takes its own largest such value, among the sound states that it calculated, so in RPBE it's from the path's end to saddle 4.", "eV": {"r²SCAN+rVV10": 0.3, "rev-vdW-DF2": 0.26, "RPBE": 0.31}, "agreement": "The slab's 2 methods with dispersion span 0.04 eV, or 13% of r²SCAN+rVV10's value.", "zero_point_term_to_add_eV": {"r²SCAN+rVV10": -0.01}}, {"quantity": "largest rise", "definition": "Each method's own largest rise from one state to a later one, between the reactants and the products, among the states that it calculated. In r²SCAN+rVV10 it's from the path's end to the products apart.", "eV": {"r²SCAN+rVV10": 2.76, "rev-vdW-DF2": 2.25}, "zero_point_term_to_add_eV": {"r²SCAN+rVV10": -0.02}}, {"quantity": "reaction energy", "definition": "The energy of the products apart less that of the surface before the step. It's negative where the step releases energy. The surface after was relaxed from this path's end, and may not be in its lowest form.", "eV": {"r²SCAN+rVV10": 2.55, "rev-vdW-DF2": 2.04, "RPBE": 0.87}, "agreement": "The slab's 2 methods with dispersion agree on the sign, and span 0.51 eV, or 20% of r²SCAN+rVV10's value. RPBE, without dispersion, has the same sign as r²SCAN+rVV10.", "zero_point_term_to_add_eV": {"r²SCAN+rVV10": -0.02}}, {"quantity": "reaction energy before anything leaves", "definition": "The energy of the path's end less that of the surface before the step. The path's end may not be the adsorbed product's lowest form.", "eV": {"RPBE": -0.3}, "zero_point_term_to_add_eV": {"r²SCAN+rVV10": 0.01}}, {"quantity": "desorption energy of what leaves", "definition": "The energy of the products apart less that of the path's end. It includes the surface's relaxation afterwards, and no barrier to it was searched for. The path's end may not be the adsorbed product's lowest form.", "eV": {"r²SCAN+rVV10": 2.76, "rev-vdW-DF2": 2.25}, "zero_point_term_to_add_eV": {"r²SCAN+rVV10": -0.02}}], "rate_constants": {"about": "log₁₀ of rates in s⁻¹ over one saddle at one site, by harmonic transition-state theory. Each takes its method's energies, and r²SCAN+rVV10's quantum vibrations of the atoms that the zero-point terms cover, with those under 50 cm⁻¹ raised to that. The spread is that of the methods with dispersion. It isn't the whole error, since tunnelling, other paths, anharmonic motion and the other atoms' entropy are left out. None is given where a barrier is too low for the theory, or from a molecule that the method binds by under 3kT. They haven't been checked against measurements, and aren't rates of growth or etching.", "tables": [{"of": "From the surface before the step over saddle 2. The products lie above this saddle, so the whole step can be far slower.", "rates": [{"celsius": 25, "log10_per_second": {"r²SCAN+rVV10": 10.9, "rev-vdW-DF2": 11.6, "RPBE": null}, "spread_in_decades": 0.7}, {"celsius": 250, "log10_per_second": {"r²SCAN+rVV10": 11.6, "rev-vdW-DF2": 12.0, "RPBE": null}, "spread_in_decades": 0.4}, {"celsius": 600, "log10_per_second": {"r²SCAN+rVV10": 11.9, "rev-vdW-DF2": 12.2, "RPBE": null}, "spread_in_decades": 0.3}]}, {"of": "Backwards from the path's end over saddle 2. In RPBE another of the path's rises is larger, so there the step can be slower than this.", "rates": [{"celsius": 25, "log10_per_second": {"r²SCAN+rVV10": 7.6, "rev-vdW-DF2": 8.3, "RPBE": 8.2}, "spread_in_decades": 0.7}, {"celsius": 250, "log10_per_second": {"r²SCAN+rVV10": 9.8, "rev-vdW-DF2": 10.2, "RPBE": 10.1}, "spread_in_decades": 0.4}, {"celsius": 600, "log10_per_second": {"r²SCAN+rVV10": 10.9, "rev-vdW-DF2": 11.2, "RPBE": 11.1}, "spread_in_decades": 0.3}]}]}, "notes": ["Where two minima follow each other on the path, the saddle between them wasn't located. They can differ in conformation or in bonding.", "A separate search found no form of the adsorbed product that lies more than 0.05 eV below the path's end in r²SCAN+rVV10."], "states": {"about": "All of these are r²SCAN+rVV10's, unless a key names another method. An atom's number is its place in the cell, and a bonded neighbour is any atom within about 1.3 times the sum of the covalent radii, which at a saddle can be a mere contact. Energies count from the surface before the step, with any arriving gas far away. An imaginary wavenumber is from DFT's curvature along a direction that the optimiser's model gave, so its size is a lower limit. Where a molecule has no bound empty level, its LUMO is a state of its box. A d band's centre is taken from 10 eV below the Fermi level to 5 eV above. The dipole is the whole cell's, and is positive where its positive end is on top.", "in_order": [{"state": "the surface before the step", "is": "a minimum", "energy_eV": 0.0, "lengths_Å": {"Au65–Cl66": 4.96, "Au49–Cl66": 2.64, "Au52–Cl66": 4.85}, "bonded_neighbours_Å": {"Au49": "Cl66 2.64, Au64 2.79, Au36 2.80, Au52 2.82, Au61 2.86, Au53 2.88, Au33 2.94, Au37 2.95", "Au52": "9 Au at 2.82 to 2.95", "Au65": "Au53 2.67, Au56 2.69, Au57 2.69", "Cl66": "Au54 2.64, Au49 2.64, Au50 2.65"}, "bader_charges_e": {"Au49": 0.08, "Au52": -0.02, "Au65": -0.06, "Cl66": -0.43}, "work_function_eV": 5.22, "d_band_centres_from_the_fermi_level_eV": {"Au49": -3.76, "Au52": -3.68, "Au65": -3.07}, "dipole_e_Å": 0.03}, {"state": "the path's start", "is": "a minimum", "energy_eV": 0.0, "lengths_Å": {"Au65–Cl66": 4.96, "Au49–Cl66": 2.64, "Au52–Cl66": 4.85}}, {"state": "saddle 1", "is": "a saddle", "energy_eV": 0.07, "lengths_Å": {"Au65–Cl66": 5.84, "Au49–Cl66": 2.61, "Au52–Cl66": 4.87}, "angles_deg": {"Au49–Cl66–Au65": 55, "Au52–Cl66–Au65": 41}, "imaginary_wavenumber_per_cm": 23, "bonded_neighbours_Å": {"Au49": "Cl66 2.61, 9 Au at 2.83 to 3.09", "Au52": "9 Au at 2.84 to 2.96", "Au65": "Au56 2.68, Au53 2.68, Au57 2.69", "Cl66": "Au49 2.61, Au50 2.62"}, "bader_charges_e": {"Au49": 0.09, "Au52": -0.02, "Au65": -0.06, "Cl66": -0.45}, "work_function_eV": 5.3, "dipole_e_Å": -0.02, "other_bonds_since_the_reactants": "Au54–Cl66 parted"}, {"state": "intermediate 1", "is": "a minimum", "energy_eV": 0.07, "lengths_Å": {"Au65–Cl66": 6.03, "Au49–Cl66": 2.68, "Au52–Cl66": 4.93}, "other_bonds_since_the_reactants": "Au61–Cl66 formed, and Au54–Cl66 parted"}, {"state": "saddle 2", "is": "a saddle", "energy_eV": 0.09, "lengths_Å": {"Au65–Cl66": 5.92, "Au49–Cl66": 2.58, "Au52–Cl66": 4.57}, "angles_deg": {"Au49–Cl66–Au65": 53, "Au52–Cl66–Au65": 41}, "imaginary_wavenumber_per_cm": 25, "bonded_neighbours_Å": {"Au49": "Cl66 2.58, 9 Au at 2.81 to 3.01", "Au52": "9 Au at 2.86 to 2.96", "Au65": "Au56 2.68, Au53 2.68, Au57 2.69", "Cl66": "Au49 2.58, Au61 2.58"}, "bader_charges_e": {"Au49": 0.1, "Au52": -0.02, "Au65": -0.05, "Cl66": -0.45}, "work_function_eV": 5.31, "dipole_e_Å": -0.03, "other_bonds_since_the_reactants": "Au61–Cl66 formed, and Au54–Cl66 parted"}, {"state": "intermediate 2", "is": "a minimum", "energy_eV": 0.05, "lengths_Å": {"Au65–Cl66": 5.79, "Au49–Cl66": 2.65, "Au52–Cl66": 3.94}, "other_bonds_since_the_reactants": "Au61–Cl66 and Au64–Cl66 formed, and Au50–Cl66 and Au54–Cl66 parted"}, {"state": "saddle 3", "is": "a saddle", "energy_eV": 0.08, "lengths_Å": {"Au65–Cl66": 5.14, "Au49–Cl66": 2.58, "Au52–Cl66": 3.36}, "angles_deg": {"Au49–Cl66–Au65": 70, "Au52–Cl66–Au65": 50}, "imaginary_wavenumber_per_cm": 26, "bonded_neighbours_Å": {"Au49": "Cl66 2.58, 9 Au at 2.84 to 3.11", "Au52": "9 Au at 2.85 to 3.04", "Au65": "Au56 2.68, Au53 2.68, Au57 2.69", "Cl66": "Au64 2.56, Au49 2.58"}, "bader_charges_e": {"Au49": 0.1, "Au52": 0.01, "Au65": -0.05, "Cl66": -0.45}, "work_function_eV": 5.3, "dipole_e_Å": -0.02, "other_bonds_since_the_reactants": "Au64–Cl66 formed, and Au50–Cl66 and Au54–Cl66 parted"}, {"state": "intermediate 3", "is": "a minimum", "energy_eV": 0.03, "lengths_Å": {"Au65–Cl66": 4.25, "Au49–Cl66": 2.69, "Au52–Cl66": 2.61}, "other_bonds_since_the_reactants": "Au64–Cl66 formed, and Au50–Cl66 and Au54–Cl66 parted"}, {"state": "intermediate 4", "is": "a minimum", "energy_eV": 0.02, "lengths_Å": {"Au65–Cl66": 3.47, "Au49–Cl66": 2.62, "Au52–Cl66": 2.56}, "other_bonds_since_the_reactants": "Au50–Cl66 and Au54–Cl66 parted"}, {"state": "saddle 4", "is": "a saddle", "energy_eV": 0.04, "lengths_Å": {"Au65–Cl66": 3.11, "Au49–Cl66": 2.78, "Au52–Cl66": 2.54}, "angles_deg": {"Au49–Cl66–Au65": 107, "Au52–Cl66–Au65": 85}, "imaginary_wavenumber_per_cm": 48, "bonded_neighbours_Å": {"Au49": "Cl66 2.78, 9 Au at 2.82 to 3.11", "Au52": "Cl66 2.54, 8 Au at 2.79 to 3.11", "Au65": "Au53 2.66, Au57 2.68, Au56 2.68", "Cl66": "Au52 2.54, Au49 2.78"}, "bader_charges_e": {"Au49": 0.07, "Au52": 0.1, "Au65": 0.01, "Cl66": -0.46}, "work_function_eV": 5.33, "dipole_e_Å": -0.05, "other_bonds_since_the_reactants": "Au50–Cl66 and Au54–Cl66 parted"}, {"state": "the path's end", "is": "a minimum", "lengths_Å": {"Au65–Cl66": 2.42, "Au49–Cl66": 4.05, "Au52–Cl66": 2.69}, "bonded_neighbours_Å": {"Au49": "9 Au at 2.83 to 2.96", "Au52": "Cl66 2.69, 9 Au at 2.89 to 3.02", "Au65": "Cl66 2.42, Au57 2.65, Au56 2.67, Au53 2.67", "Cl66": "Au65 2.42, Au52 2.69"}, "bader_charges_e": {"Au49": -0.01, "Au52": 0.1, "Au65": 0.14, "Cl66": -0.44}, "work_function_eV": 5.49, "dipole_e_Å": -0.16, "other_bonds_since_the_reactants": "Au50–Cl66 and Au54–Cl66 parted"}, {"state": "the surface after the step", "is": "a minimum", "bonded_neighbours_Å": {"Au49": "9 Au at 2.90 to 2.92", "Au52": "9 Au at 2.90 to 2.92"}, "bader_charges_e": {"Au49": -0.03, "Au52": -0.03}, "work_function_eV": 5.26, "dipole_e_Å": -0.01}, {"state": "the leaving gas", "is": "a molecule of AuCl", "lengths_Å": {"Au65–Cl66": 2.2}, "bonded_neighbours_Å": {"Au65": "Cl66 2.20", "Cl66": "Au65 2.20"}, "bader_charges_e": {"Au65": 0.33, "Cl66": -0.33}, "homo_lumo_gap_eV": {"r²SCAN+rVV10": 2.5}}]}, "structures": {"about": "Positions in Å of the reacting groups and the atoms that hold them, with the vacuum along +z. The minima and saddles are r²SCAN+rVV10's. The slab is periodic in its plane, so two bonded atoms may be printed a cell apart.", "the path's start": "Au49 -0.04 6.52 13.10; Au50 -1.58 9.28 13.10; Au52 1.45 4.13 13.11; Au53 2.83 6.74 13.04; Au54 1.58 9.33 13.10; Au56 4.35 4.09 13.11; Au57 5.89 6.75 13.11; Au61 8.70 6.67 13.06; Au64 -1.48 4.13 13.13; Au65 4.31 5.88 15.10; Cl66 0.01 8.36 15.00", "saddle 1": "Au49 0.00 6.59 13.10; Au50 -1.50 9.30 13.09; Au52 1.44 4.14 13.11; Au53 2.82 6.76 13.09; Au54 1.46 9.26 13.07; Au56 4.34 4.07 13.10; Au57 5.85 6.76 13.10; Au61 8.65 6.64 13.07; Au64 -1.48 4.13 13.11; Au65 4.32 5.83 15.12; Cl66 -1.22 7.68 15.14", "saddle 2": "Au49 0.05 6.70 13.11; Au50 -1.46 9.30 13.06; Au52 1.44 4.16 13.10; Au53 2.85 6.77 13.11; Au54 1.45 9.27 13.10; Au56 4.34 4.08 13.10; Au57 5.83 6.77 13.11; Au61 8.63 6.70 13.11; Au64 -1.46 4.14 13.07; Au65 4.34 5.82 15.13; Cl66 -1.46 7.02 15.18", "saddle 3": "Au49 0.02 6.78 13.11; Au50 -1.46 9.24 13.10; Au52 1.50 4.13 13.05; Au53 2.86 6.75 13.10; Au54 1.45 9.25 13.11; Au56 4.37 4.06 13.11; Au57 5.88 6.75 13.11; Au61 8.69 6.74 13.06; Au64 -1.47 4.06 13.12; Au65 4.36 5.82 15.12; Cl66 -0.76 5.44 15.16", "saddle 4": "Au49 -0.09 6.74 13.13; Au50 -1.47 9.20 13.14; Au52 1.43 4.03 13.10; Au53 2.83 6.86 12.97; Au54 1.41 9.27 13.10; Au56 4.36 4.05 13.07; Au57 5.88 6.73 13.16; Au61 8.70 6.68 13.13; Au64 -1.51 4.15 13.07; Au65 4.18 5.87 15.03; Cl66 1.12 5.37 15.23", "the path's end": "Au49 -0.07 6.72 13.10; Au50 -1.48 9.20 13.13; Au52 1.41 4.19 13.17; Au53 2.76 6.86 12.97; Au54 1.40 9.27 13.12; Au56 4.42 4.00 12.97; Au57 5.86 6.74 13.24; Au61 8.70 6.70 13.13; Au64 -1.48 4.18 13.12; Au65 4.12 5.74 14.97; Cl66 2.14 4.57 15.73"}, "notes_on_the_results": {"doubts": ["At saddle 2 none of the step's own bonds is clearly forming or breaking: each is either well beyond a bond's length or little changed by the unstable mode, in which Cl66 moves most. So it's either a very loose saddle or that of another motion on the way, such as a group's turning. Values that rest on it are this path's, and a better path may lie lower."]}, "run_times": ["search for an adatom's site with the learned potential PET-MAD and D3(BJ), 2 runs (66 atoms): 310 to 347 s each on 16 vCPUs (AMD EPYC, Intel Xeon).", "r²SCAN+rVV10 relaxation, with the learned potential PET-MAD choosing the steps, 9 runs (64 to 66 atoms): 148 to 546 s each on 16 vCPUs (AMD EPYC, AMD EPYC 9755, AMD EPYC 9R45, Intel Xeon).", "r²SCAN+rVV10 single point, with a search for lower electronic states, 17 runs (64 to 66 atoms): 707 to 2,285 s each on 16 vCPUs (AMD EPYC, AMD EPYC 9755, Intel Xeon).", "r²SCAN+rVV10 relaxations of a molecule in the DFT code, from several shapes and spins (2 atoms): 271 s on 8 vCPUs (Intel Xeon).", "search for the step's paths with the learned potential PET-MAD and D3(BJ) (66 atoms): 426 s on 16 vCPUs (AMD EPYC).", "starts for a second search with the learned potential PET-MAD and D3(BJ) (66 atoms): 245 s on 8 vCPUs (Intel Xeon).", "searches for saddles and their ends with a learned potential, and not DFT, 6 runs (66 atoms): 23 to 56 s each on one shared H100.", "single points on a second search's paths with the learned potential PET-MAD and D3(BJ) (66 atoms): 33 s on 4 vCPUs (AMD EPYC).", "r²SCAN+rVV10 search for saddles and their ends in the DFT code, with the learned potential PET-MAD choosing the steps, 2 runs (66 atoms): 3,092 to 5,545 s each on 16 vCPUs (AMD EPYC 9755, Intel Xeon).", "r²SCAN+rVV10 relaxation of a molecule in the DFT code, with the learned potential PET-MAD choosing the steps, 2 runs (2 atoms): 37 to 47 s each on 8 vCPUs (Intel Xeon).", "r²SCAN+rVV10 single point of a molecule in the DFT code, with a search for lower electronic states, 2 runs (2 atoms): 34 to 87 s each on 8 vCPUs (Intel Xeon).", "rev-vdW-DF2 single point of a molecule in the DFT code, with a search for lower electronic states (2 atoms): 26 s on 8 vCPUs (Intel Xeon).", "RPBE single point of a molecule in the DFT code, with a search for lower electronic states (2 atoms): 9 s on 8 vCPUs (Intel Xeon).", "rev-vdW-DF2 single point, with a search for lower electronic states, 2 runs (66 atoms): 614 to 637 s each on 16 vCPUs (Intel Xeon).", "RPBE single point, with a search for lower electronic states, 2 runs (66 atoms): 513 to 614 s each on 16 vCPUs (Intel Xeon).", "rev-vdW-DF2 single points on 3 structures in the DFT code, with a search for lower electronic states, 2 runs (66 atoms): 2,099 to 2,297 s each on 16 vCPUs (AMD EPYC 9755, Intel Xeon).", "RPBE single points on 3 structures in the DFT code, with a search for lower electronic states, 2 runs (66 atoms): 1,774 to 2,355 s each on 16 vCPUs (AMD EPYC 9755, Intel Xeon).", "r²SCAN+rVV10 force constants by finite differences in the DFT code, 5 runs (64 to 66 atoms): 1,354 to 3,671 s each on 16 vCPUs (AMD EPYC, AMD EPYC 9755, Intel Xeon).", "r²SCAN+rVV10 force constants by finite differences in the DFT code (2 atoms): 35 s on 8 vCPUs (Intel Xeon).", "relaxations with a learned potential, and not DFT (66 atoms): 1 s on one shared H100.", "r²SCAN+rVV10 rough relaxation of a proposed saddle across its mode in the DFT code, with the learned potential PET-MAD choosing the steps, 6 runs (66 atoms): 208 to 243 s each on 16 vCPUs (AMD EPYC 9755, Intel Xeon 6975P-C).", "r²SCAN+rVV10 rough relaxation of a proposed minimum in the DFT code, with the learned potential PET-MAD choosing the steps, 4 runs (66 atoms): 233 to 268 s each on 16 vCPUs (AMD EPYC 9755)."]}